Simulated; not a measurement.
{"material": "amorphous SiO₂/largely crystalline HfO₂ with an oxide layer of 75% Ta and 25% Cs", "family": "dipole layers between amorphous silica and largely crystalline hafnia", "design": {"dopant": "Ta", "codopant": "Cs", "share": 25}, "added_cations_1e14_per_cm2": {"Cs": 1.81, "Ta": 5.44}, "method": "Learned potentials made this structure. NEP89 quenched the two films, and PET-MAD relaxed them, and then, with every mass set to 25 u, melted the middle of the stack at 5000 K, held it at 3200 K for 4.5 ps, cooled it to 1400 K in 9 ps and then to 100 K, and relaxed it. r²SCAN at 500 eV (PAW, Γ point, dipole correction) then relaxed it for up to 12 steps, towards 0.12 eV/Å. Atoms tagged 0 stayed where the potentials put them, and those tagged 2 moved as one body. The undoped stacks' and crystalline oxides' values were calculated beforehand in the DFT code, with the same PAW files. A threshold shift is the vacuum step of a blank, which is the same stack with a layer of HfO₂, less this stack's.", "check_against_measurements": "This method missed its check: for six elements, differences between mean shifts were 0.32 V off, where 0.25 was allowed and predicting no change gives 0.44. That supports a large change's direction, and not its size. The other quantities are unchecked. No measured shift was compared for Cs.", "limits": "There is no silicon channel, gate metal or fixed charge, and the layer was put at the interface by hand. The potentials have no explicit long-range electrostatics. PET-MAD's energies favour large dipoles more than r²SCAN's do, so it probably exaggerates differences between layers. The slab's free faces can set its gap. The melt's height is fixed by an assumed volume for each oxide, which the added thickness mostly repeats.", "note": "This is one small glass. Its step scatters from glass to glass by 0.6 to 1.2 V, depending on the layer, so only the mean of many is a prediction. A state's shares are as the DFT code divides it among the atoms, and another division would give other shares.", "zero_of_the_shifts": "The blank only adds HfO₂ to HfO₂, which should shift nothing, yet its vacuum step lies 0.26 ± 0.05 V from that of the stack with no layer, for an unknown cause. So the zero of these shifts is unsure by about that much, and those from the blank were mostly more negative than the measured ones.", "threshold_shift_of_all_cells_V": {"mean": -0.837, "standard_error": 0.093, "cells": 128, "mean_from_the_stack_with_no_layer": -0.572}, "r2SCAN": {"vacuum_step_hafnia_less_silica_eV": -0.343, "slab_gap_eV": 3.401, "highest_filled_state_shares": {"O": 0.95, "Si": 0.0, "Hf": 0.05, "Ta": 0.0, "Cs": 0.0}, "lowest_empty_state_shares": {"O": 0.36, "Si": 0.01, "Hf": 0.05, "Ta": 0.58, "Cs": 0.0}, "threshold_shift_V": -1.071, "largest_force_left_eV_per_angstrom": 0.079, "dopants": {"Cs": {"effective_coordination_number": 5.91, "oxygen_bond_angstrom": 3.004, "share_of_its_oxygens_on_Si": 0.58, "share_of_its_oxygens_on_Hf": 0.33}, "Ta": {"effective_coordination_number": 5.13, "oxygen_bond_angstrom": 1.952, "share_of_its_oxygens_on_Si": 0.11, "share_of_its_oxygens_on_Hf": 0.78}}, "Si_O_Si_bridges": 45, "oxygens_on_one_Si": 6, "O_O_bonds": 0}, "structure_from_the_learned_potentials": {"cell_angstrom": [10.5, 10.5, 30.0], "elements": "O O O O O Si Si O Si Si Si O Si Si O O O Si O Si Si O O Si Si Si O O O O O Si O O O O O O O O Si O O O Si O O O O O O O O Si O O O Si Si O Si Si Si O Si O Si O O O O O Hf O O O Hf O Hf O O O O O O O Hf O O O Hf Hf O O O O Hf O O O O O O Hf Hf O Hf O Hf O O Hf O O Hf Hf O O Hf O Hf O Hf O Hf O Hf O O Hf O Hf O O Hf O O O O O O O Hf Hf O O Ta Ta O Ta O Ta O O O O Cs Ta O O O O O O Ta Cs O O", "tags": "101011000000111100101101001100010011001110100001010111001011010010110110211222221212112212212221212111111112222111222112211211122212121221211211111111111111111111111111", "positions_angstrom": [[0.632, 5.356, 12.146], [6.463, 9.793, 5.331], [8.521, 6.036, 12.245], [7.145, 3.904, 5.712], [5.976, 5.242, 12.52], [9.456, 0.654, 9.133], [5.062, 9.721, 6.169], [4.737, 3.018, 6.255], [2.286, 0.317, 6.249], [1.471, 7.931, 7.518], [6.609, 5.971, 8.604], [3.157, 4.156, 7.985], [1.856, 6.195, 11.53], [9.588, 4.794, 11.985], [1.232, 8.072, 9.07], [3.249, 5.733, 12.346], [5.326, 6.929, 8.23], [5.747, 4.28, 6.447], [4.18, 8.976, 11.48], [3.699, 2.698, 7.445], [0.926, 8.952, 10.349], [4.6, 3.552, 11.2], [3.79, 0.089, 5.613], [4.479, 4.64, 12.455], [8.681, 3.822, 6.28], [6.807, 9.943, 8.598], [10.046, 9.843, 9.982], [4.006, 1.061, 11.216], [4.597, 8.189, 6.06], [6.177, 4.528, 7.998], [0.676, 4.201, 8.624], [3.931, 2.364, 10.246], [8.748, 3.639, 7.9], [8.982, 10.395, 5.392], [6.528, 4.922, 15.983], [6.82, 5.859, 10.162], [1.889, 9.407, 6.96], [8.011, 6.479, 7.884], [9.86, 2.078, 9.803], [7.81, 0.648, 9.122], [2.133, 4.297, 9.225], [4.516, 2.015, 8.664], [5.936, 7.68, 15.722], [9.978, 0.842, 7.608], [9.97, 1.032, 5.992], [5.452, 10.163, 7.708], [8.366, 7.775, 5.569], [2.415, 2.938, 10.1], [2.732, 6.909, 7.266], [1.307, 7.775, 11.493], [0.962, 0.732, 5.385], [2.508, 10.236, 13.159], [1.96, 10.154, 10.618], [3.165, 10.229, 11.678], [9.45, 2.54, 5.633], [2.49, 1.681, 7.122], [6.512, 7.658, 12.0], [7.912, 9.303, 5.91], [5.799, 9.009, 11.588], [6.362, 9.389, 10.091], [9.066, 6.73, 6.624], [7.018, 6.178, 11.723], [4.341, 6.862, 6.92], [4.889, 5.607, 6.015], [2.354, 9.51, 14.642], [9.337, 5.275, 5.942], [9.764, 3.592, 9.166], [4.462, 3.949, 13.955], [0.046, 7.358, 6.954], [2.272, 5.676, 10.038], [9.308, 4.532, 10.374], [7.828, 9.237, 7.544], [9.651, 9.449, 23.129], [6.869, 9.209, 20.365], [4.942, 0.902, 14.97], [0.264, 0.699, 22.849], [6.983, 7.699, 24.22], [5.831, 2.449, 24.659], [4.392, 2.447, 23.139], [3.023, 9.441, 24.602], [4.388, 7.627, 18.967], [0.579, 5.95, 24.665], [3.845, 5.624, 16.488], [5.832, 5.952, 24.659], [1.061, 8.565, 14.88], [1.759, 2.418, 20.764], [6.983, 4.2, 24.225], [3.022, 5.944, 24.613], [9.48, 5.638, 21.036], [0.265, 4.197, 22.852], [9.648, 2.449, 23.132], [2.019, 4.249, 17.407], [2.986, 0.698, 22.654], [5.512, 4.197, 22.843], [3.023, 2.44, 24.618], [1.679, 9.269, 20.41], [9.65, 5.949, 23.128], [10.219, 7.721, 18.72], [0.58, 2.446, 24.669], [6.7, 0.997, 18.573], [9.148, 0.823, 19.042], [0.732, 2.813, 17.4], [8.575, 1.893, 16.395], [3.813, 1.081, 16.731], [10.479, 5.865, 19.384], [7.008, 5.78, 20.838], [6.113, 7.388, 20.2], [5.513, 7.695, 22.834], [4.394, 5.945, 23.138], [2.989, 7.685, 22.653], [8.27, 2.453, 24.597], [3.97, 7.832, 17.001], [4.306, 2.548, 20.89], [3.69, 3.914, 18.762], [1.731, 7.694, 24.238], [1.73, 4.194, 24.245], [8.239, 4.199, 22.64], [4.745, 9.716, 16.877], [0.262, 7.848, 16.619], [8.239, 0.703, 22.64], [6.98, 0.7, 24.222], [2.142, 8.245, 17.366], [2.802, 0.64, 20.449], [8.27, 9.45, 24.59], [2.862, 4.228, 20.569], [3.769, 8.655, 14.816], [3.004, 7.759, 20.572], [2.987, 4.187, 22.661], [0.58, 9.447, 24.666], [4.396, 9.446, 23.131], [4.133, 9.476, 21.037], [1.732, 0.695, 24.24], [0.802, 5.86, 17.196], [0.267, 7.7, 22.844], [0.175, 2.444, 19.344], [5.832, 9.449, 24.652], [8.271, 5.953, 24.592], [8.918, 7.006, 16.059], [8.241, 7.697, 22.637], [9.456, 9.724, 20.977], [1.719, 6.233, 20.42], [5.51, 0.699, 22.837], [7.784, 0.448, 20.592], [10.487, 9.641, 19.308], [9.712, 9.666, 17.208], [3.911, 1.123, 18.77], [7.201, 6.597, 16.553], [5.478, 2.547, 19.203], [9.148, 4.232, 18.994], [8.146, 0.463, 17.258], [9.306, 3.554, 12.871], [4.755, 4.095, 15.844], [1.227, 4.241, 19.32], [6.481, 4.083, 19.049], [1.235, 0.716, 19.046], [9.395, 2.611, 20.999], [0.36, 2.09, 14.562], [5.608, 9.701, 14.933], [6.871, 2.357, 20.699], [4.283, 6.069, 21.024], [6.95, 6.989, 18.329], [3.067, 3.057, 16.075], [5.317, 2.66, 17.03], [2.332, 0.213, 15.733], [7.967, 4.164, 20.523], [7.194, 2.009, 12.157], [7.246, 10.01, 15.805], [6.055, 9.839, 13.002]]}, "structure_after_r2SCAN": {"cell_angstrom": [10.5, 10.5, 30.0], "elements": "O O O O O Si Si O Si Si Si O Si Si O O O Si O Si Si O O Si Si Si O O O O O Si O O O O O O O O Si O O O Si O O O O O O O O Si O O O Si Si O Si Si Si O Si O Si O O O O O Hf O O O Hf O Hf O O O O O O O Hf O O O Hf Hf O O O O Hf O O O O O O Hf Hf O Hf O Hf O O Hf O O Hf Hf O O Hf O Hf O Hf O Hf O Hf O O Hf O Hf O O Hf O O O O O O O Hf Hf O O Ta Ta O Ta O Ta O O O O Cs Ta O O O O O O Ta Cs O O", "tags": "101011000000111100101101001100010011001110100001010111001011010010110110211222221212112212212221212111111112222111222112211211122212121221211211111111111111111111111111", "positions_angstrom": [[0.703, 5.517, 12.048], [6.463, 9.793, 5.331], [8.607, 6.329, 12.089], [7.145, 3.904, 5.712], [6.101, 5.274, 12.486], [9.436, 0.701, 9.138], [5.062, 9.721, 6.169], [4.737, 3.018, 6.255], [2.286, 0.317, 6.249], [1.471, 7.931, 7.518], [6.609, 5.971, 8.604], [3.157, 4.156, 7.985], [1.945, 6.335, 11.434], [9.628, 5.033, 11.924], [1.15, 8.081, 9.048], [3.366, 5.871, 12.196], [5.326, 6.929, 8.23], [5.747, 4.28, 6.447], [4.17, 9.045, 11.316], [3.699, 2.698, 7.445], [0.962, 9.049, 10.28], [4.705, 3.678, 11.063], [3.79, 0.089, 5.613], [4.576, 4.753, 12.314], [8.681, 3.822, 6.28], [6.807, 9.943, 8.598], [10.061, 9.919, 10.004], [4.073, 1.158, 11.165], [4.597, 8.189, 6.06], [6.177, 4.528, 7.998], [0.676, 4.201, 8.624], [3.989, 2.459, 10.215], [8.748, 3.639, 7.9], [8.982, 10.395, 5.392], [6.48, 5.09, 15.712], [6.825, 5.936, 10.153], [1.889, 9.407, 6.96], [8.011, 6.479, 7.884], [9.841, 2.123, 9.811], [7.794, 0.665, 9.106], [2.135, 4.337, 9.217], [4.516, 2.015, 8.664], [5.875, 7.831, 15.447], [9.978, 0.842, 7.608], [9.97, 1.032, 5.992], [5.452, 10.163, 7.708], [8.366, 7.775, 5.569], [2.454, 3.022, 10.144], [2.732, 6.909, 7.266], [1.428, 7.924, 11.438], [0.962, 0.732, 5.385], [2.436, 10.387, 12.89], [2.051, 10.241, 10.336], [3.193, 10.325, 11.472], [9.45, 2.54, 5.633], [2.49, 1.681, 7.122], [6.389, 7.697, 12.036], [7.912, 9.303, 5.91], [5.779, 9.058, 11.502], [6.416, 9.295, 10.026], [9.066, 6.73, 6.624], [7.059, 6.301, 11.693], [4.341, 6.862, 6.92], [4.889, 5.607, 6.015], [2.305, 9.644, 14.353], [9.337, 5.275, 5.942], [9.755, 3.632, 9.174], [4.461, 4.01, 13.762], [0.046, 7.358, 6.954], [2.289, 5.76, 9.944], [9.332, 4.626, 10.348], [7.828, 9.237, 7.544], [9.749, 9.708, 22.663], [6.968, 9.483, 19.943], [4.87, 1.032, 14.682], [0.362, 0.959, 22.383], [7.08, 7.958, 23.754], [5.929, 2.708, 24.193], [4.49, 2.707, 22.673], [3.121, 9.7, 24.136], [4.448, 7.829, 18.54], [0.677, 6.209, 24.199], [3.735, 5.839, 16.102], [5.93, 6.212, 24.193], [1.015, 8.691, 14.497], [1.868, 2.648, 20.295], [7.081, 4.459, 23.759], [3.12, 6.203, 24.147], [9.549, 5.886, 20.585], [0.362, 4.457, 22.386], [9.746, 2.709, 22.666], [1.958, 4.469, 16.962], [3.084, 0.957, 22.188], [5.609, 4.457, 22.377], [3.12, 2.699, 24.152], [1.753, 9.512, 19.964], [9.748, 6.209, 22.662], [10.188, 7.948, 18.297], [0.677, 2.706, 24.203], [6.829, 1.231, 18.147], [9.277, 1.068, 18.554], [0.664, 3.05, 16.95], [8.615, 2.044, 15.788], [3.76, 1.243, 16.41], [10.538, 6.109, 18.949], [7.06, 6.031, 20.417], [6.177, 7.66, 19.818], [5.611, 7.955, 22.368], [4.492, 6.205, 22.672], [3.087, 7.945, 22.187], [8.368, 2.712, 24.131], [3.866, 7.97, 16.637], [4.419, 2.869, 20.441], [3.768, 4.172, 18.256], [1.829, 7.954, 23.772], [1.827, 4.454, 23.779], [8.337, 4.458, 22.174], [4.677, 9.869, 16.572], [0.184, 8.013, 16.203], [8.337, 0.963, 22.174], [7.078, 0.959, 23.756], [2.061, 8.432, 17.057], [2.87, 0.851, 20.021], [8.368, 9.709, 24.124], [2.974, 4.479, 20.093], [3.705, 8.78, 14.511], [3.065, 7.994, 20.122], [3.084, 4.446, 22.195], [0.678, 9.706, 24.2], [4.494, 9.705, 22.665], [4.225, 9.698, 20.57], [1.829, 0.955, 23.774], [0.75, 6.067, 16.751], [0.365, 7.959, 22.378], [0.261, 2.658, 18.911], [5.929, 9.708, 24.186], [8.369, 6.212, 24.126], [8.869, 7.186, 15.624], [8.339, 7.956, 22.171], [9.584, 10.002, 20.495], [1.794, 6.472, 19.945], [5.607, 0.959, 22.371], [7.909, 0.699, 20.134], [10.6, 9.87, 18.82], [9.758, 9.879, 16.742], [4.037, 1.334, 18.424], [7.194, 6.768, 16.226], [5.59, 2.768, 18.783], [9.196, 4.508, 18.541], [8.24, 0.694, 16.807], [9.289, 3.909, 12.929], [4.724, 4.27, 15.633], [1.298, 4.47, 18.874], [6.546, 4.334, 18.602], [1.364, 0.949, 18.548], [9.478, 2.856, 20.528], [0.595, 2.267, 14.043], [5.559, 9.826, 14.722], [6.973, 2.607, 20.26], [4.356, 6.311, 20.57], [7.061, 7.237, 17.984], [3.055, 3.182, 15.771], [5.368, 2.778, 16.665], [2.271, 0.33, 15.456], [8.033, 4.434, 20.074], [7.17, 2.269, 12.963], [7.229, 10.156, 15.506], [6.044, 9.992, 12.808]]}, "run_times": ["melt and quench of 2 cells with the learned potential PET-MAD, 64 runs (168 atoms): 2,110 to 6,771 s each on 4 vCPUs (AMD EPYC, Intel Xeon).", "r²SCAN relaxation, 128 runs (168 atoms): 144 to 1,174 s each on 16 vCPUs (AMD EPYC, Intel Xeon).", "HSE06 single point, 4 runs (168 atoms): 467 to 1,101 s each on 16 vCPUs (AMD EPYC)."]}